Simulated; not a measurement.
{"formula": "Pt4AgZn8", "space_group": "Pmm2", "property": "orbital make-up of the electronic states", "method": {"name": "r²SCAN, with Löwdin's projections of the states", "program": "our DFT code", "known_error": "In our tests on 61 crystals, our DFT code and VASP agreed within 0.05 eV on a centre and 1 point on a share nine times in ten, but another choice of orbitals often changes a share by 10 to 60% of itself, and typically moves a centre by 0.1 eV, or by 0.3 for an early metal's d and 0.7 for a metal's p."}, "notes": ["Our DFT code projects the states on free atoms' orbitals, made orthogonal by Löwdin's method, and our own script averages over energy, so counts and shares are approximate.", "A shell's centre is the mean energy of the middle 80% of its filled states, over all its element's atoms, and its marks are the means around their 10% and 90% points. Its count includes its share of the bonds, so a formally empty shell has one too.", "In our tests against measurement (in arXiv:1505.05245 and arXiv:2007.11150), r²SCAN put the d states of Zn and Cd 1.6 to 3.2 eV too high.", "Energies are from the Fermi level, and states are counted down to −12 eV, or −17 for Zn 3d. A shell may have gaps between its marks, so its centre is a mean and needn't be a level. Weight in a distant band can pull a mark far out, and the centre too.", "Densities of states are of both spins, and are converged to about 5%, except beside narrow peaks and in dips. Those at the Fermi level are averaged over about 0.1 eV, so beside a steep edge they take in its tail.", "These states are calculated without spin–orbit coupling, which would split Pt 5d."], "caution": "Some of these results are doubtful; see the notes after them.", "structure": {"cell": {"a": 2.796, "b": 4.277, "c": 16.151}, "sites": [["Pt", "1a", 0, 0, 0], ["Pt", "1b", 0, 0.5, 0.185], ["Pt", "1c", 0.5, 0, 0.4208], ["Pt", "1d", 0.5, 0.5, 0.6193], ["Ag", "1a", 0, 0, 0.7218], ["Zn", "1a", 0, 0, 0.2813], ["Zn", "1a", 0, 0, 0.5653], ["Zn", "1b", 0, 0.5, 0.476], ["Zn", "1b", 0, 0.5, 0.8155], ["Zn", "1c", 0.5, 0, 0.1378], ["Zn", "1c", 0.5, 0, 0.8667], ["Zn", "1d", 0.5, 0.5, 0.0289], ["Zn", "1d", 0.5, 0.5, 0.3263]], "relaxed_in": "r²SCAN", "starting_structure": "a calculated one from the Alexandria database"}, "values": {"filled_shells": {"Pt 5d": {"electrons_per_atom": 9.3, "centre_eV": -3.51, "lower_mark_eV": -6.2, "upper_mark_eV": -1.8}, "Ag 4d": {"electrons_per_atom": 9.9, "centre_eV": -5.11, "lower_mark_eV": -6.5, "upper_mark_eV": -3.7}, "Zn 3d": {"electrons_per_atom": 10.0, "centre_eV": -7.67, "lower_mark_eV": -8.3, "upper_mark_eV": -6.8}}, "states_at_the_fermi_level_per_eV_per_atom": 0.24, "mean_states_per_eV_per_atom_in_ranges_from_the_fermi_level": {"−1.5 to 0 eV": 0.32, "−0.3 to 0 eV": 0.24, "0 to 0.3 eV": 0.24, "0 to 1.5 eV": 0.27}, "shares_at_the_fermi_level_percent": {"Pt 5d": 22, "Zn 3d": 2, "Ag 4d": 1, "the rest": 75}, "states_at_the_fermi_level_per_eV_per_atom_of_its_element": {"Pt 5d": 0.17, "Ag 4d": 0.037, "Zn 3d": 0.006}}, "ground_state": {"method": "r²SCAN", "program": "our DFT code", "energy_above_hull_meV_per_atom": 93, "magnetic_order": "none"}, "notes_on_the_results": {"notes": ["Within 1.5 eV of the Fermi level the density of states, per eV and atom and averaged over about 0.1 eV, is highest (0.47) at −1.40 eV. Within 1.5 eV of the Fermi level it is lowest (0.24) at +0.35 eV.", "The rest of the states lies in shells that aren't named, such as most elements' outer s, or in no orbital, as between the atoms. At the Fermi level it is so large that the named shells are a poor description. Most metals' empty p shells aren't projected on, so their neighbours' counts and shares take in part of that weight."]}, "run_times": {"this_property": ["Our DFT code, r²SCAN single point with density of states (13 atoms, 312 k-points, 1,380-point k-mesh for the density of states): 82 s on 16 vCPUs (Intel Xeon)."]}}